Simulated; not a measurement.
{"formula": "SrV2O(PO4)2", "space_group": "Pnma", "property": "dielectric response", "method": {"name": "r²SCAN+U (U = 1 eV on V) finite displacements for the vibrations and the Born charges, by forces and Berry phases, and HSE06 perturbation theory for the electronic permittivity, at 0 K, in its magnetic order", "program": "dft", "known_error": "In our tests of this method on magnetic insulators in which HSE06 gave a value, most of them with a U, the electronic permittivity was typically 5% from the measured one (12 crystals, whose mean errors reached 10%), and the static one typically 7% (15, many measured at room temperature, whose mean errors reached 21%)."}, "notes": ["Perturbation theory here doesn't take r²SCAN with spin, so the electronic permittivity is HSE06's, on the same structure.", "The indices and the reflectance, at normal incidence, hold well below the gap and above the vibrations, and the polarisability is by Clausius and Mossotti's relation. A single permittivity is a mean over directions, and the single index and the reflectance follow from the mean electronic permittivity. The principal indices are listed lowest first, and the birefringence is their spread.", "Tensors have x along a and y in the plane of a and b, and a Born tensor is that of the atom at its site's listed position, with a row for each direction of the field. An element's sites are numbered in the structure's order.", "The listed frequencies are harmonic, at Γ and transverse, with each degenerate set given once. Stability away from Γ wasn't calculated.", "The remaining notes are on the crystal's structure and ground state.", "In our tests on oxides, the gap in r²SCAN with a U missed measured ones by 0.5 eV on average, and was about as often too wide as too narrow.", "r²SCAN+U can choose the wrong magnetic order, or give one to a crystal that really has none."], "caution": "Some of these results are doubtful; see the notes after them.", "structure": {"cell": {"a": 14.227, "b": 6.569, "c": 7.538}, "sites": [["Sr", "4c", 0.2189, 0.25, 0.1227], ["V", "4a", 0, 0, 0], ["V", "4c", 0.1169, 0.25, 0.6551], ["P", "4c", 0.3099, 0.25, 0.6111], ["P", "4c", 0.4386, 0.25, 0.1461], ["O", "4c", 0.0126, 0.25, 0.4975], ["O", "4c", 0.0551, 0.25, 0.8759], ["O", "4c", 0.2339, 0.25, 0.4656], ["O", "4c", 0.2508, 0.25, 0.7822], ["O", "4c", 0.4902, 0.25, 0.3283], ["O", "8d", 0.1262, 0.5638, 0.6393], ["O", "8d", 0.1264, 0.5611, 0.1014]], "relaxed_in": "r²SCAN+U (U = 1 eV on V)", "starting_structure": "a measured one from the Crystallography Open Database"}, "values": {"static_permittivity": 9.31, "electronic_permittivity": 3.17, "ionic_permittivity": 6.14, "refractive_index": 1.78, "principal_refractive_indices": [1.749, 1.793, 1.798], "birefringence": 0.05, "reflectance_below_the_gap": 0.079, "electronic_polarisability_Å3_per_formula_unit": 17.6, "static_permittivity_tensor": [[8.49, 0, 0], [0, 9.96, 0], [0, 0, 9.48]], "electronic_permittivity_tensor": [[3.23, 0, 0], [0, 3.21, 0], [0, 0, 3.06]], "born_charges_e": [{"site": "Sr", "mean": 2.59, "tensor": [[2.77, 0, 0.22], [0, 2.5, 0], [0.25, 0, 2.49]]}, {"site": "V1", "mean": 3.62, "tensor": [[3.72, 0.12, 0.36], [-0.04, 4.47, -0.79], [0.07, -0.61, 2.69]]}, {"site": "V2", "mean": 3.43, "tensor": [[3.7, 0, -0.17], [0, 2.97, 0], [0.04, 0, 3.61]]}, {"site": "P1", "mean": 3.66, "tensor": [[4.7, 0, -0.31], [0, 3.7, 0], [-0.66, 0, 2.6]]}, {"site": "P2", "mean": 3.94, "tensor": [[3.68, 0, -0.34], [0, 3.6, 0], [-0.71, 0, 4.53]]}, {"site": "O1", "mean": -1.97, "tensor": [[-2.25, 0, -1.22], [0, -0.96, 0], [-1.91, 0, -2.71]]}, {"site": "O2", "mean": -2.19, "tensor": [[-1.58, 0, 0.7], [0, -2.59, 0], [0.86, 0, -2.39]]}, {"site": "O3", "mean": -1.79, "tensor": [[-2.36, 0, -0.06], [0, -1.05, 0], [0.18, 0, -1.97]]}, {"site": "O4", "mean": -1.8, "tensor": [[-2.38, 0, 0.41], [0, -1.04, 0], [0.49, 0, -1.98]]}, {"site": "O5", "mean": -1.88, "tensor": [[-1.21, 0, -0.43], [0, -1.8, 0], [-0.57, 0, -2.64]]}, {"site": "O6", "mean": -1.85, "tensor": [[-1.7, 0.32, 0.06], [0.48, -2.72, 0.04], [-0.02, 0.12, -1.13]]}, {"site": "O7", "mean": -1.96, "tensor": [[-2.69, -0.75, -0.47], [-0.73, -2.19, -0.22], [-0.53, -0.22, -0.99]]}], "infrared_active_frequencies_cm-1": [43, 55, 68, 97, 103, 110, 114, 125, 140, 154, 158, 166, 174, 189, 200, 211, 227, 229, 233, 233, 256, 264, 266, 286, 291, 308, 325, 328, 335, 336, 366, 370, 379, 379, 383, 395, 395, 413, 414, 454, 460, 520, 520, 562, 563, 579, 586, 591, 603, 613, 622, 638, 639, 656, 658, 970, 972, 979, 980, 1005, 1015, 1030, 1037, 1040, 1042, 1064, 1068, 1180, 1214], "permittivity_that_each_adds": [0.05, 0.31, 0.01, 0.38, 0.0, 0.68, 0.0, 0.13, 0.17, 0.23, 0.13, 0.2, 0.11, 0.08, 0.11, 0.05, 0.01, 0.29, 0.0, 0.13, 0.0, 0.12, 0.05, 0.07, 0.16, 0.01, 0.01, 0.0, 0.24, 0.0, 0.0, 0.05, 0.32, 0.0, 0.06, 0.43, 0.01, 0.43, 0.08, 0.01, 0.0, 0.03, 0.01, 0.0, 0.02, 0.04, 0.0, 0.0, 0.13, 0.02, 0.06, 0.02, 0.09, 0.0, 0.02, 0.01, 0.0, 0.0, 0.07, 0.09, 0.04, 0.01, 0.03, 0.02, 0.1, 0.0, 0.12, 0.03, 0.04], "other_optical_frequencies_cm-1": [43, 67, 71, 87, 88, 96, 99, 109, 116, 120, 122, 126, 128, 133, 143, 146, 154, 154, 163, 172, 178, 187, 190, 193, 218, 223, 224, 228, 234, 236, 239, 259, 260, 261, 265, 268, 289, 292, 299, 319, 335, 337, 342, 352, 356, 358, 361, 369, 379, 382, 383, 385, 391, 412, 414, 416, 442, 444, 445, 445, 512, 518, 543, 556, 574, 579, 582, 591, 593, 598, 599, 601, 617, 638, 645, 645, 652, 656, 971, 972, 1002, 1005, 1005, 1014, 1031, 1033, 1034, 1036, 1043, 1046, 1049, 1049, 1100, 1124, 1131, 1150], "highest_polar_longitudinal_frequency_cm-1": 1250}, "ground_state": {"method": "r²SCAN+U", "program": "dft", "energy_above_hull_meV_per_atom": 0, "magnetic_order": "ferromagnetic", "kind_of_order_is_decided_in_this_method": false}, "notes_on_the_results": {"notes": ["Of the 6.14 that the ions add to the mean permittivity, 0.68 comes from the vibration at 110 cm⁻¹ (kinetic energy 47% O, 30% Sr and 18% V). The lowest vibration that adds 0.1 or more is at 55 cm⁻¹ (40% O, 33% Sr and 17% V), and adds 0.31. The polar vibrations' mean frequency, weighted by what each adds and taken over inverse squares, is 148 cm⁻¹. That leaves out those under 55 cm⁻¹, which together add only 0.05.", "The lowest optical vibration's kinetic energy is 43% O, 22% Sr, 18% V and 16% P, and the highest one's 65% O and 34% P.", "Where the gap without exact exchange is narrow or closed, as it is here, HSE06's electronic permittivity can be far off.", "The structure's symmetry forbids piezoelectricity.", "For comparison, the crystal was relaxed again and calculated wholly in PBEsol, with a U of 2.4 eV on V. Its volume there is 0.4% smaller. Its gap on the k-mesh is then 0.91 eV. That gives a mean electronic permittivity of 3.69 and a static one of 10.1, with the lowest vibration at 42 cm⁻¹. That relaxation, and any run in PBEsol with phonons or Berry phases, count in this record's times, but not in its values.", "The remaining notes are on the crystal's structure and ground state.", "The magnetic order is undecided, since the lowest states are too close to rank with confidence."]}, "run_times": {"this_property": ["r²SCAN+U finite-difference Γ-point phonons with their ground state (56 atoms, 32 k-points, spin-polarised): 74 min on 16 vCPUs (Intel Xeon).", "r²SCAN+U single point with Berry-phase polarisation, 52 runs (56 atoms, 90 k-points, spin-polarised): 71 s to 19 min each on 16 vCPUs (Intel Xeon), summing to 4.9 h.", "HSE06 single point (56 atoms, 18 k-points, spin-polarised): 3.7 h on 16 vCPUs (Intel Xeon).", "HSE06 DFPT permittivity and Born charges with their ground state (56 atoms, 18 k-points, further k-points of its own for the field's response, spin-polarised): 32 min on 32 vCPUs (Intel Xeon).", "PBEsol+U single point, 4 runs (56 atoms, spin-polarised): from 20 s (18 k-points) to 53 s (64 k-points) on 16 vCPUs (AMD EPYC), summing to 2.4 min.", "PBEsol+U search for the lowest filling of the orbitals (56 atoms, 4 k-points, spin-polarised, light settings): 5.7 min on 4 vCPUs (AMD EPYC).", "PBEsol+U relaxation (56 atoms, 24 k-points, spin-polarised, 6 steps): 53 s on 16 vCPUs (AMD EPYC).", "PBEsol+U single point with band energies, 2 runs (56 atoms, 60 k-points, spin-polarised): 50 s (bands at 12 k-points) and 87 s (bands at 72 k-points) on 16 vCPUs (AMD EPYC).", "PBEsol+U DFPT Γ-point phonons, permittivity and Born charges with their ground state (56 atoms, 32 k-points, further k-points of its own for the field's response, spin-polarised): 71 min on 16 vCPUs (Intel Xeon).", "Together these used 194 vCPU-hours."]}}